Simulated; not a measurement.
{"formula": "PdSBrCl", "space_group": "P-1", "property": "refractive index and optical absorption", "method": {"name": "r²SCAN+rVV10 by independent particles, moved to HSE06's gap, without excitons, local fields, phonons or spin–orbit coupling", "program": "dft", "known_error": "In our tests on 54 crystals with direct gaps over 1.2 eV, it missed the refractive index measured below the gap by 3% on average, while Abbe numbers were about a quarter too high, and absorption near the edge was often only half the measured."}, "notes": ["Local fields would lower the index and the absorption most for light polarised perpendicular to its chains.", "The onsets share the error of HSE06's gap. We have no test on such crystals, and in our tests on nine compounds of Pd, Pt or Ir without moments, none an oxide, fluoride or chloride, HSE06 missed the measured gap by 0.3 eV on average, either way.", "Coordinates of k are in the reciprocal axes of the conventional cell.", "The remaining notes are on the crystal's structure and ground state.", "In our tests on compounds of Rh, Ir, Pd, Pt or Au with oxygen or a halogen, the gap in r²SCAN+rVV10 was typically 30 to 50% narrower than HSE06's, which may itself be too wide."], "structure": {"cell": {"a": 4.02, "b": 6.502, "c": 7.931, "alpha": 69.07, "beta": 78.87, "gamma": 78.23}, "sites": [["Pd", "2i", 0.2545, 0.2556, 0.0001], ["S", "2i", 0.1284, 0.4849, 0.1701], ["Br", "2i", 0.1708, 0.7034, 0.5742], ["Cl", "2i", 0.3878, 0.0368, 0.802]], "relaxed_in": "r²SCAN+rVV10", "starting_structure": "a calculated one, made by putting other elements into a structure from the Materials Project or the Crystallography Open Database and relaxing it with the learned potential PET-OMat"}, "values": {"refractive_index_at_long_wavelengths": 2.54, "electronic_permittivity": 6.43, "refractive_index_at_589_nm": 2.85, "refractive_index_at_589_nm_by_polarisation": {"at 26° from a": 2.52, "at 38° from b": 2.8, "nearly perpendicular to the ab plane": 3.18}, "birefringence_at_long_wavelengths": 0.524, "birefringence_at_589_nm": 0.662, "abbe_number": null, "onset_of_direct_absorption_at_1_per_μm_eV": 2.49, "onset_above_band_gap_eV": 0.16, "onset_of_direct_absorption_at_10_per_μm_eV": 2.72, "direct_absorption_at_589_nm_per_μm": 0, "efficiency_of_an_ideal_solar_cell_0.5_μm_thick_by_direct_absorption_percent": 11.6}, "ground_state": {"method": "r²SCAN+rVV10", "program": "dft", "energy_above_hull_meV_per_atom": 18, "magnetic_order": "none"}, "notes_on_the_results": {"notes": ["Every transition is moved up by 0.96 eV, which makes the least direct gap 2.49 eV, as in HSE06. The band gap in HSE06 is 2.34 eV, and without phonons nothing is absorbed between the two.", "The transition across r²SCAN+rVV10's least direct gap, at a point near k = (0.17, −0.31, 0.17), is weak: its Kane energy 2|p|²/m is 0.24 eV, as a mean over polarisations. The first transition at that point whose mean Kane energy is 1 eV or more lies 1.25 eV higher.", "Some polarisation reaches 1 per μm at 2.49 eV, and at 2.57 eV all of them do, a spread of 0.08 eV. The first polarisation lies at 23° from c and the last at 47° from a, 80° apart.", "Up to 9 eV, the mean ε₂, smoothed by 0.1 eV, has a peak of 11 at 3.7 eV.", "The mean index rises by 0.5271 from 656 to 486 nm, for an Abbe number of 3.5, which doesn't count, since the crystal absorbs at or near those wavelengths.", "Sunlight (AM1.5G) offers 8.4 mA/cm² above the band gap of 2.34 eV, of which a film 500 nm thick on a mirror, with no reflection at its front, absorbs 6.2 by direct transitions. With only the radiative loss of a perfect absorber with that gap, a film's efficiency would be 11.6%."]}, "run_times": {"this_property": ["HSE06 single point with band energies (8 atoms, 84 k-points, bands at 10 k-points): 24 s on 16 vCPUs (Intel Xeon).", "r²SCAN+rVV10 single point with independent-particle optics (8 atoms, 96 k-points, 84 bands, k·p interpolation between the k-points): 44 s on 4 vCPUs (Intel Xeon).", "r²SCAN+rVV10 single point with independent-particle optics (8 atoms, 96 k-points, 1 k-point for the optics, 25 empty bands): 25 s on 4 vCPUs (Intel Xeon).", "Together these used 11 vCPU-minutes."]}}